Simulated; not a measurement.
{"molecule": "SbMe2", "what": "The cross section and rate for the ionisation of dimethylantimony by electrons, with its polarisability, in the gas", "formula": "C2H6Sb", "ligands": {"Me": "methyl"}, "about": "Each species is calculated as one molecule in vacuum, in its lowest form found. Molecules are chosen to fill series, and some have never been made.", "series": ["The ions of MMe2, in the gas", "The ions of SbX2, in the gas", "The ions of SbH₂₋ₙMeₙ, in the gas", "The ions of SbMeₙ, in the gas"], "method": {"structure": "The lowest form found of the neutral, a doublet, from starts that the learned potential OrbMol-v2 proposed. It was relaxed in ωB97X-D3(BJ), in PySCF.", "cross_section": "The binary-encounter-Bethe (BEB) model of Kim and Rudd (Phys. Rev. A 50, 3954), a formula with no fitted constant, on the binding and kinetic energies of Hartree–Fock orbitals from PySCF 2.15.1. Those are in def2-TZVP. The level with the largest share (94%) of the orbital that ωB97X-D3(BJ)'s ion lacks is moved to ωB97M-V's vertical ionisation energy, as is any that lies above that, and the others keep Hartree–Fock's energies, which are often too deep. The rates depend strongly on those levels, so they're rougher than the peak. It's the total over all the ions that a collision gives, but leaves out excitation followed by autoionisation. Orbitals of like energies are listed together. Atoms beyond Ne have that basis uncontracted, and SBKJC core potentials, after Huo and Kim (Chem. Phys. Lett. 319, 576). Ionisation from those cores is left out.", "on_G₀W₀'s_levels": "The same sum, on ωB97X-D3(BJ)'s orbitals in that basis, with their binding energies from PySCF's G₀W₀ (density-fitted, by analytic continuation), and with no level moved. Each estimates a band of the photoelectron spectrum, without spin–orbit coupling, though beyond about 20 eV a real band often breaks up into satellites. Levels that DFT puts deeper than 40 eV only keep DFT's energies, and are marked so. A level's make-up is Löwdin's, in the free atoms' orbitals. Each spin has levels of its own, which only roughly stand for the ion's multiplets.", "dipole_and_polarisability": "ωB97M-V without its VV10 term, in PySCF, with all electrons in x2c-TZVPPall and diffuse functions. The polarisability is the electronic part alone, from the dipole in small static fields."}, "checks_against_measurements": ["On 13 measured peak cross sections of main-group molecules (etchants, CO2 and halides of Si, Ga, Ge and Sn), BEB on Hartree–Fock's levels is off by a mean of 1.54 Å² (20.6%), and it misses the limits that were set beforehand (20% in values, 50% in their differences, and 85% of those with the right sign). Its mean signed error is -9.8%, and its largest is 3.71 Å². Its differences between related molecules are 38% off, and 10 of the 11 that are clearly not zero have the right sign. On those 13, BEB on G₀W₀'s levels is off by 22.7%, and misses the limits too. On 7 more (alcohols, oxides of nitrogen and C2H2), which are too few to judge, the two are off by 12.5% and 20.6%, or 16.1% and 19.5% with a rough value for SiMe4.", "The rates, and the cross sections away from the peak, aren't checked.", "On 240 measured photoelectron bands up to 20 eV, of 50 small closed-shell molecules with no metal (matched in order), G₀W₀ is off by a mean of 0.24 eV (1.6%) and at most 1.0 eV, which passes the limit of 3% that was set beforehand. On 58 measured first bands of closed shells, many with heavy atoms, G₀W₀ is off by a mean of 0.15 eV (1.3%) and at most 0.5 eV, which passes the limit of 3% that was set beforehand. Radicals' aren't checked.", "On 16 measured polarisabilities (of hydrides, halides, three metallocenes and OsO4), ωB97M-V is off by a mean of 0.31 Å³ (3.6%), which passes the limit of 6% that was set beforehand, as do its trends. It had no case like this one, so this counts as unchecked."], "vertical_ionisation_energy_eV": {"ωB97M-V": 7.54, "PBE0-D3(BJ)": 7.57, "r²SCAN-D4": 7.66, "B2GP-PLYP-D3(BJ)": 7.52, "CCSD(T)": 7.52}, "Hartree–Fock_orbitals_[binding_eV,kinetic_eV,electrons]": [[8.0, 11.7, 1, "moved to the ionisation energy"], [9.2, 17.0, 1], [9.6, 18.3, 1], [11.2, 24.5, 2], [14.9, 26.2, 4], [15.4, 24.3, 4], [16.9, 15.1, 1], [18.4, 14.3, 1], [25.1, 33.2, 2], [25.9, 29.4, 2], [305.3, 435.9, 4]], "BEB_cross_section_Å²": {"8 eV": 0.103, "10 eV": 0.689, "12 eV": 1.59, "15 eV": 2.91, "20 eV": 5.48, "30 eV": 8.75, "50 eV": 10.9, "70 eV": 11.0, "100 eV": 10.3, "200 eV": 7.68, "500 eV": 4.31, "1000 eV": 2.56}, "its_peak": {"eV": 61, "Å²": 11.1}, "BEB_rate_coefficient_for_Maxwellian_electrons_m³_per_s": {"kT = 2 eV": {"value": 8.3e-16, "with_the_methods'_highest_and_lowest_ionisation_energies": [7.9e-16, 8.4e-16]}, "kT = 3 eV": {"value": 4.7e-15, "with_the_methods'_highest_and_lowest_ionisation_energies": [4.5e-15, 4.7e-15]}, "kT = 5 eV": {"value": 2.3e-14, "with_the_methods'_highest_and_lowest_ionisation_energies": [2.2e-14, 2.3e-14]}, "kT = 10 eV": {"value": 9.5e-14, "with_the_methods'_highest_and_lowest_ionisation_energies": [9.4e-14, 9.5e-14]}}, "on_G₀W₀'s_levels": {"G₀W₀_levels_[binding_eV,kinetic_eV,electrons,make-up]": [[7.7, 12.1, 1, "94% Sb 5p"], [9.1, 18.6, 1, "48% Sb 5p, 25% C 2p"], [9.5, 19.3, 1, "46% Sb 5p, 29% C 2p"], [10.7, 25.2, 2, "66% C 2p, 24% Sb 5p"], [14.0, 26.6, 4, "59% C 2p, 38% H 1s"], [14.5, 24.5, 4, "59% C 2p, 35% H 1s"], [15.9, 15.3, 1, "52% Sb 5s, 37% C 2p"], [16.4, 15.3, 1, "55% Sb 5s, 32% C 2p"], [22.1, 34.1, 2, "53% C 2s, 40% H 1s"], [22.7, 29.2, 2, "49% C 2s, 34% H 1s"], [279.3, 435.5, 4, "99% C 1s", "DFT's"]], "BEB_cross_section_Å²": {"8 eV": 0.0626, "10 eV": 0.63, "12 eV": 1.58, "15 eV": 3.07, "20 eV": 5.95, "30 eV": 9.52, "50 eV": 11.7, "70 eV": 11.8, "100 eV": 11.0, "200 eV": 8.19, "500 eV": 4.58, "1000 eV": 2.72}, "its_peak": {"eV": 60, "Å²": 11.9}, "BEB_rate_coefficient_for_Maxwellian_electrons_m³_per_s": {"kT = 2 eV": 8.1e-16, "kT = 3 eV": 4.7e-15, "kT = 5 eV": 2.4e-14, "kT = 10 eV": 1e-13}, "agreement": "Its first level, at 7.70 eV, is 2% above ωB97M-V's vertical ionisation energy without its spin–orbit shift. Its peak is 8% above that on Hartree–Fock's levels, and its rate at kT = 3 eV is 2% above theirs."}, "in_ωB97M-V": {"dipole_moment_D": 0.74, "mean_polarisability_Å³": 10.8}, "atoms_in_ωB97X-D3(BJ)_Å": "Sb 0.000 0.000 0.000; C 1.784 -0.309 -1.158; H 2.599 0.292 -0.748; H 2.072 -1.361 -1.118; H 1.618 -0.024 -2.197; C 0.907 -0.691 1.822; H 0.192 -0.644 2.644; H 1.242 -1.723 1.700; H 1.771 -0.069 2.064", "run_times": ["ωB97X-D3(BJ) relaxations of a neutral species, with its vibrations, and its single points in four functionals and with spin–orbit coupling, and its ions at that structure, its Hartree–Fock orbitals and its dipole in small fields, in PySCF (9 atoms): 483 s on 4 vCPUs (AMD EPYC).", "ωB97X-D3(BJ) single points of a neutral and its cation, with the neutral's Hartree–Fock orbitals and G0W0 levels, in PySCF (9 atoms): 34 s on 4 vCPUs (AMD EPYC)."]}